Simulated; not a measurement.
{"formula": "MnFe8", "space_group": "I4/mmm", "property": "magnetic moments under pressure", "method": {"name": "r²SCAN, from cells of slightly less and more volume with the shape and atoms relaxed, at 0 K", "program": "dft", "known_error": "In our tests of r²SCAN on three strongly magnetic metals, the net moment's fall with pressure was within 12% of the measured one in two of them, but three times too small in YFe₂, and in 29 crystals whose d ln m/d ln V was 1 or more, another meta-GGA found no magnetic order in half, and typically differed by a factor of two in the rest."}, "notes": ["The remaining notes are on the crystal's structure and ground state.", "r²SCAN puts the magnetic metals Cr, Fe and Co too low in energy beside many of their compounds, so one that has been made can seem unstable, most of all where that element is among its competing phases.", "r²SCAN can give a metal moments that are too large, or that the real one lacks, and can choose the wrong order."], "caution": "The crystal's structure or ground state is in some doubt; see the notes after the results.", "structure": {"cell": {"a": 8.434, "c": 3.007}, "sites": [["Mn", "2a", 0, 0, 0], ["Fe", "8h", 0.3297, 0.3297, 0], ["Fe", "8i", 0.3335, 0, 0]], "relaxed_in": "r²SCAN", "starting_structure": "a calculated one from the Alexandria database"}, "values": {"log_moment_slope_with_log_volume": 0.71, "hydrostatic_bulk_modulus_GPa": 155}, "ground_state": {"method": "r²SCAN", "program": "dft", "energy_above_hull_meV_per_atom": 47, "magnetic_order": "ferrimagnetic"}, "notes_on_the_results": {"notes": ["With 2% less and more volume (steps of 0.02 in ln V), and the shape and atoms relaxed, in the same magnetic order, the pressure changes by +3.23 and −2.98 GPa, which is a bulk modulus of 155 GPa. Each 1% of volume changes a by 0.33% and c by 0.34%.", "The integral of the spin density's size, which is 2.95 μB per atom, changes by −1.45% when squeezed and by +1.38% when stretched, so d ln m/d ln V is 0.71. The net moment changes by −0.147 and +0.135 μB per formula unit.", "The remaining notes are on the crystal's structure and ground state.", "The crystal's relaxation moved far from the starting structure."]}, "run_times": {"this_property": ["r²SCAN relaxation in a fixed cell, 5 runs (9 atoms, 1,029 k-points, spin-polarised): from 14 s (1 step) to 24 s (4 steps) on 16 vCPUs (AMD EPYC), summing to 92 s."]}}